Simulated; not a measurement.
{"formula": "La2CuAlS5", "space_group": "Cmc2_1", "property": "piezoelectric response", "method": {"name": "r²SCAN, from the Berry phases and stresses of strained cells, the Born charges and the vibrations at Γ, at 0 K", "program": "dft", "known_error": "In our tests of r²SCAN on three crystals like wurtzite, d₃₃ was 2 to 20% from the measured one, and a soft crystal's coefficients, or those whose electrons' and atoms' parts largely cancel, can be much further off."}, "notes": ["The coefficients are the independent ones of one domain, in Voigt's notation, with x along a and y in the plane of a and b. e is for a held strain, and d for a free crystal. Both change sign in the inverted crystal.", "The remaining notes are on the crystal's structure and ground state.", "r²SCAN puts Cu's and Ag's filled d levels too high, so such a compound's gap is typically 0.6 to 1.1 eV too narrow, and can close."], "structure": {"cell": {"a": 3.991, "b": 17.136, "c": 11.165}, "sites": [["La", "4a", 0, 0.1146, 0], ["La", "4a", 0, 0.12, 0.3807], ["Cu", "4a", 0, 0.2436, 0.5925], ["Al", "4a", 0, 0.4058, 0.2127], ["S", "4a", 0, 0.0414, 0.6376], ["S", "4a", 0, 0.3057, 0.3497], ["S", "4a", 0, 0.3107, 0.0467], ["S", "4a", 0, 0.3573, 0.6876], ["S", "4a", 0, 0.4915, 0.3892]], "relaxed_in": "r²SCAN", "starting_structure": "a calculated one from the Alexandria database"}, "values": {"largest_longitudinal_e_C_per_m2": 0.63, "largest_longitudinal_d_pC_per_N": 9.6, "largest_shear_d_pC_per_N": 11.8, "size_of_hydrostatic_d_pC_per_N": 0.1, "largest_longitudinal_g_mV_m_per_N": 47.2, "largest_thickness_coupling_k2_percent": 1.7, "largest_shear_thickness_coupling_k2_percent": 3.1, "largest_clamped_film_e31f_C_per_m2": 0.85, "largest_harvesting_figure_GPa": 3.6, "e_C_per_m2": {"e15": 0.01, "e24": 0.29, "e31": -0.53, "e32": -0.18, "e33": 0.63}, "d_pC_per_N": {"d15": 0.3, "d24": 10.1, "d31": -5.8, "d32": -3.7, "d33": 9.6}, "elastic_constants_GPa": {"C11": 158, "C12": 51.1, "C13": 59.8, "C22": 87.7, "C23": 45.8, "C33": 120, "C44": 29.2, "C55": 49.1, "C66": 46.6}}, "ground_state": {"method": "r²SCAN", "program": "dft", "energy_above_hull_meV_per_atom": 41, "magnetic_order": "none"}, "notes_on_the_results": {"notes": ["The longitudinal e is largest in size along c, at +0.63 C/m². Of that, −0.04 comes from the electrons with the atoms held, and +0.67 from the atoms' shifts.", "A plate's most nearly longitudinal thickness vibration has a coupling k² of up to 1.7%, with the plate's normal along c. Along it, the static permittivity with the cell held is 21.8, and the stiffness against stretching is 120 GPa. A shear thickness vibration's k² is up to 3.1%, with the normal along (x, y, z) = (0.58, 0.00, 0.82). Its motion is along (x, y, z) = (0.75, 0.00, −0.67), with an e of 0.47 C/m² in size and a stiffness at zero field of 39.2 GPa. The static permittivity along that normal is 19.7.", "In a film that its substrate holds in the plane, the transverse coefficient e₃₁,f, which is the charge on its faces for a stretch in the plane, is up to 0.85 C/m² in size, with the film's normal along c. With that normal, e₃₁,f is −0.85 C/m² for a stretch along (x, y, z) = (1.00, 0.00, 0.00), against −0.42 for one across that. Of the −0.85, +0.23 comes from the electrons with the atoms held, and −1.08 from the atoms' shifts. The harvesting figure e₃₁,f²/ε is up to 3.6 GPa, with the normal along c, where the film's relative permittivity is 22.2.", "In size, the largest longitudinal d is 9.6 pC/N, along c. The largest voltage coefficient g of a plate with electrodes on its faces, which is d over the free crystal's permittivity, both along its normal, is 47.2 mV m/N, along c. The largest shear coefficient of any cut is 11.8 pC/N in size, with the field along (x, y, z) = (0.58, 0.00, 0.81), and the shear in a plane that contains the field. The hydrostatic coefficient, which is the polarisation that an equal pressure on all sides gives, is 0.1 pC/N in size. For a field along the polar axis, in whichever sense gives the larger result, the least of the three principal strain coefficients is −5.8 pC/N."]}, "run_times": {"this_property": ["r²SCAN DFPT Γ-point phonons, permittivity and Born charges with their ground state (18 atoms, 40 k-points, further k-points of its own for the field's response): 95 s on 16 vCPUs (AMD EPYC).", "r²SCAN single point with Berry-phase polarisation, 7 runs (18 atoms, 243 k-points): 15 to 30 s each on 16 vCPUs (AMD EPYC), summing to 2.7 min.", "Together these used 69 vCPU-minutes."]}}